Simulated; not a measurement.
{"formula": "Pd5Cu2Al", "space_group": "Pbam", "property": "optical response and colour of a metal", "method": {"name": "r²SCAN", "program": "dft", "known_error": "In our tests on 21 metals, its reflectance near 633 nm missed the measured one by 4 percentage points in the median, but by 19 to 28 in copper, TiN and AuAl₂, and in an earlier test by 38 in VN."}, "notes": ["The spectrum is that of independent particles, without local fields or spin–orbit coupling. The free electrons' damping isn't calculated, but taken as 0.1 eV. The transitions between bands are smeared by 0.1 eV, and their lifetimes, which would smooth peaks and dips, are left out.", "A reflectance is a flat surface's at normal incidence, and the colour is that of its mirror reflection in daylight. They and ε are means over polarisations. The film is free-standing and has that mean ε, and the sunlight is AM1.5G. The sphere is far smaller than the wavelength, and a value for a range is a mean over photon energy.", "r²SCAN puts the filled d bands of Cu too high, so any transitions from them begin too low, in a true metal by some tenths of an eV.", "The lowest plasmon is taken as the first energy at which ε₁ rises through zero with an ε₂ under 2, or under 5 if that zero is sharp."], "values": {"unscreened_plasma_energy_of_free_electrons_eV": 4.56, "least_unscreened_plasma_energy_over_polarisations_eV": 4.19, "polarisation_of_plasmon_and_onset": "along a", "lowest_plasmon_eV": null, "interband_onset_eV": null, "reflectance_percent": {"450 nm": 55, "550 nm": 58, "633 nm": 62, "650 nm": 63}, "permittivity_at_633_nm": {"ε1": -8.2, "ε2": 17}, "interband_ε2": {"0.5 eV": 75, "0.75 eV": 73, "1 eV": 45, "1.25 eV": 32, "1.5 eV": 25, "2 eV": 16, "3 eV": 10, "5 eV": 5.3}, "plasmonic_quality_−ε1/ε2_at_633_nm": 0.48, "colour_CIELAB": {"L*": 81, "a*": 1, "b*": 4, "C*": 4}, "sunlight_absorbed_by_an_opaque_piece_percent": 34, "daylight_through_a_10_nm_film_percent": 27, "width_of_hyperbolic_range_eV": 0.0, "absorption_of_a_small_sphere_in_water_um2_per_um3": {"400 to 700 nm": 19, "700 to 1350 nm": 4.4}, "mean_interband_ε2_from_800_to_2500_nm": 49}, "structure": {"cell": {"a": 5.302, "b": 10.296, "c": 4.062}, "sites": [["Pd", "2a", 0, 0, 0], ["Pd", "4g", 0.0972, 0.2631, 0], ["Pd", "4h", 0.1798, 0.6107, 0.5], ["Cu", "4h", 0.1741, 0.8666, 0.5], ["Al", "2c", 0, 0.5, 0]], "relaxed_in": "r²SCAN", "starting_structure": "a calculated one from the Alexandria database"}, "ground_state": {"method": "r²SCAN", "program": "dft", "energy_above_hull_meV_per_atom": 8, "magnetic_order": "none"}, "notes_on_the_results": {"notes": ["The free electrons' plasma energy is 4.56 eV (5.2 along a, 4.3 along b and 4.2 along c). The plasmon is given for light polarised along a, where the crystal conducts best. That polarisation's ε₁ first rises through zero at 6.64 eV, but with an ε₂ of 3.3 that is too damped to count as a plasmon. With such a loss a zero counts only if its width is under a fifth of its energy, and this one's width is 4.11 eV. That polarisation has no plasmon up to 24 eV.", "For light polarised along a, the ε₂ of the transitions between bands is already over 1 at 0.3 eV, the lowest energy that is looked at, so no onset is given.", "The absorption of a small sphere of it in water has no strong, clear peak between 0.5 and 5 eV, but rises to 79 μm² per μm³ by 5 eV. The sphere's plasmon needs ε₁ near −3.5 and a small ε₂.", "From 0.54 eV to 0.66 eV, ε₁ is negative for one polarisation and positive for another, and that is the widest of several such stretches. But to count as hyperbolic it has to be larger in size than ε₂ in both, and no such range is 0.05 eV wide. Within that stretch it comes nearest at 0.60 eV, where ε is −51 + 78i along a, −26 + 99i along b and 6.3 + 94i along c."]}, "run_times": {"this_property": ["r²SCAN single point with independent-particle optics (16 atoms, 288 k-points, 144-point k-mesh for the optics, 252 bands, k·p interpolation between the k-points): 6.4 min on 4 vCPUs (Intel Xeon)."]}}